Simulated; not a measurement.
{"what": "the Hf 4f XPS line, atom by atom", "series": ["the Hf 4f line in this stack, by the atom's bonds and depth, with typical atoms of the commonest and the most unlike bondings"], "stack": "amorphous HfO₂ between TiN(111) electrodes with 5.2 more O per nm²", "model": "The clean cell has 276 atoms and an area of 116 Å², with sides of 10.8 and 10.8 Å. It repeats the electrode and the oxide with no vacuum, so it's a shorted capacitor with two interfaces, whose outer planes of metal are 18.9 Å apart. The electrode is 7 atomic planes of rock-salt TiN(111), ending in Ti. It has r²SCAN's lattice. The oxide has 6 O atoms beyond its formula for each interface. So thin a glass lies partly in layers along the electrodes. The Ti-ended electrode has taken more than the further oxygen, and has left three or four neutral O vacancies through the film, so this oxide is reduced, and most of its inner sites lie near one. The learned potential PET-MAD melted the oxide and cooled it over 19 ps to its bulk's density, with springs that kept the electrode whole and the layers from mixing. r²SCAN took one such stack, tried 56 local disturbances on it (none of the last round lowered it by over 0.06 eV), and relaxed its atoms and period. It is one model, and a real interface has many structures. A barrier comes from a straight line through the oxide's inner potentials, extended towards the metal, though in a glass they can bend. ", "method": "XPS binding energies by ΔSCF in VASP 6.6.1, with plane waves to 420 eV and PAW potentials, in the meta-GGA r²SCAN, the meta-GGA LAK and the GGA PBEsol, each self-consistent. A binding energy is the total energy with one core electron taken from one atom, less the ground state's, with the atoms held. The valence electrons relax about the hole. The hole is spherical and has no spin, and the other core electrons are frozen, so there are no multiplets, spin–orbit splittings, satellites or widths. The structures were relaxed beforehand in our DFT code's r²SCAN. The runs have the one k-point (¼, ¼, 0), 0.2 eV of Gaussian smearing and no spin. The electron goes to the Fermi level, so the cell stays neutral. The hole's periodic images are removed by this study's own model of a Gaussian charge between grounded plates, with the oxide's calculated optical permittivity. The metal's electrons screen the hole, partly on its own atom, whose gain is counted in the bands within about 1 eV of the Fermi level. Holes are made only in the metal and within about 5.5 Å of it, since in so small a cell a further one and its images can pull the oxide's conduction band down to the Fermi level. The PAW files are Hf_sv_GW, N, O and Ti_sv. Where mixing didn't settle, a run went on by direct minimisation, and any error from FEXCP is that first try's.", "known_errors": "Against measurements, this study's HSE06 values (r²SCAN's at metals) were off on average by 0.32 eV (28.4%) in 55 shifts of atoms at interfaces or defects (with the right sign in 50 of the 51 of 0.3 eV or more), 0.33 eV (12.1%) in 16 shifts between layers (with the right sign in 16 of the 16 of 0.3 eV or more) and 0.42 eV (42% of a typical shift of 1 eV) in 38 lines counted from another element's or from a metal's Fermi level. Our marks are 25% with nine right signs in ten for each of the first two groups, and 0.5 eV for the third. By those, the first misses. Without GeO₂'s values, whose miss led us to change Ge's PAW file, the first group was 0.29 eV (26.6%) off, and the first misses. 49 more measured values have no calculated one. A measured peak's assignment to a bonding is itself often inferred, and some were measured on another shell, as Ga's and Ge's 3d. As a test of the frozen core, HSE06's shifts between gas molecules were set against all-electron ΔSCF in PySCF: Hf 4f was, on average over 3 shifts, 0.29 eV (21%) too large. The oxide's binding energies include this model's interface dipole, and are probably too high: against 18 measurements, such stacks' barriers for electrons in our DFT code's HSE06 were 0.8 eV off on average (25%) with oxidised interfaces and 1.3 eV (42%) with stoichiometric ones, mostly too low. In r²SCAN, in two stacks on Ru, a 4 × 4 mesh of k-points lowered the metal's line by 0.12 to 0.13 eV, which can be most of a metal atom's shift, and six of the oxide's by up to 0.06 eV (6% of a shift of 1 eV). In four stacks, twice the area moved eight of the oxide's lines by −0.07 to +0.12 eV. It raised most those whose hole draws part of an electron into the oxide, as happens where the barrier is low. ", "notes": ["No value is given where the hole and its periodic images pull an empty level of the oxide down to the Fermi level, and so draw electrons from the metal, which sudden photoemission need not do. That is so in r²SCAN, LAK and PBEsol for Hf181, Hf262, Hf178 and Hf168.", "A hole within 3.5 Å of the metal can take much of an electron from it. Its value is then that of this well-screened state, which lies up to about 1 eV under the poorly screened one, may hold only part of the line's intensity, and doesn't count in a mean line. That is so in r²SCAN, LAK and PBEsol for Hf230."], "conventions": "A shift is positive where the binding energy is higher, and counts from a layer's mean line in the clean stack: Hf 4f from that of the amorphous HfO₂. A mean line is that of the layer's regular inner atoms, with their mean initial state and the mean screening of up to three of them. In the oxide they are those 3 to 5.5 Å from the metal, which screens them more than it would a thick film, and so unevenly that this zero is uncertain by a few tenths of an eV. A shift's initial-state part is that of the core's Kohn–Sham level in the ground state, and its final-state part is the rest, which comes from how the hole is screened. Each binding energy is calculated as a difference from the same line in a gas. A shift uses no measured value. Bader charges are our DFT code's, in r²SCAN, without the hole. Atoms keep their numbers in the clean stack. A depth counts from the plane that divides two layers, which an interface's own atoms can lie on either side of.", "mean_lines": [{"line": "Hf 4f", "layer": "amorphous HfO₂", "inner_atoms": 12, "of_which_a_hole_counts_in_the_mean": 0, "shift_eV": "the zero", "standard_deviation_of_their_initial_state_shifts_in_PBEsol_eV": 0.33}], "atoms_with_a_hole": [{"atom": "Hf230", "place": "2.9 Å into the amorphous HfO₂ from the electrode's outer plane at interface 1", "bonds_angstrom": {"O162": 2.076, "O205": 2.084, "O180": 2.14, "O227": 2.162, "O232": 2.192, "O190": 2.217}, "bader_charge": 2.58, "Hf 4f binding energy from the Fermi level, less that of gaseous HfF₄ from the vacuum, eV": {"r²SCAN": -8.23, "LAK": -8.07, "PBEsol": -8.23}, "its_gain_of_electrons_with_the_hole_in_r²SCAN": 0.72}, {"atom": "Hf181", "place": "4.8 Å into the amorphous HfO₂ from the electrode's outer plane at interface 1", "bonds_angstrom": {"O200": 2.036, "O109": 2.084, "O199": 2.138, "O179": 2.147, "O166": 2.172, "O234": 2.236, "O192": 2.24}, "bader_charge": 2.72}, {"atom": "Hf262", "place": "5.0 Å into the amorphous HfO₂ from the electrode's outer plane at interface 1", "bonds_angstrom": {"O267": 2.099, "O162": 2.111, "O234": 2.142, "O134": 2.143, "O232": 2.21, "O229": 2.284, "O199": 2.355}, "bader_charge": 2.47}, {"atom": "Hf178", "place": "5.1 Å into the amorphous HfO₂ from the electrode's outer plane at interface 1", "bonds_angstrom": {"O157": 2.044, "O148": 2.068, "O190": 2.069, "O227": 2.118, "O200": 2.637}, "bader_charge": 1.92}, {"atom": "Hf168", "place": "5.2 Å into the amorphous HfO₂ from the electrode's outer plane at interface 2", "bonds_angstrom": {"O150": 2.028, "O160": 2.195, "O218": 2.2, "O258": 2.202, "O163": 2.22, "O241": 2.224}, "bader_charge": 2.39}], "PBEsol's initial-state shifts of all the Hf atoms, with no hole": [{"layer": "amorphous HfO₂", "bonded_to": "five O", "atoms": 4, "mean_eV": -0.45, "range_eV": [-0.93, 0.08]}, {"layer": "amorphous HfO₂", "bonded_to": "six O", "atoms": 21, "mean_eV": 0.03, "range_eV": [-0.75, 0.45]}, {"layer": "amorphous HfO₂", "bonded_to": "seven O", "atoms": 26, "mean_eV": 0.08, "range_eV": [-0.71, 0.6]}, {"layer": "amorphous HfO₂", "bonded_to": "eight O", "atoms": 2, "mean_eV": 0.15, "range_eV": [0.06, 0.24]}], "median minutes for one hole on 32 CPUs, with each functional starting from the last one's orbitals": {"PBEsol": 15.7, "r²SCAN": 14.9, "LAK": 16.8}, "run_times": ["single points of the ground state in VASP, in PBEsol, then r²SCAN, then LAK (276 atoms): 2,562 s on 32 vCPUs (AMD EPYC).", "single points with a core hole in VASP, in PBEsol, then r²SCAN, then LAK, 5 runs (276 atoms): 1,204 to 4,721 s each on 32 vCPUs (AMD EPYC, Intel Xeon)."]}